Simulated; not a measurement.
{"formula": "Cs2TiSeS2", "space_group": "Cmcm", "property": "electric field gradients and quadrupole couplings", "method": {"name": "r²SCAN+rVV10", "program": "dft", "known_error": "In our tests on 74 crystals, 83 quadrupole couplings of various elements lay typically 10% from the measured ones, and within 25% four times in five, though small ones can be far off."}, "notes": ["The gradients are for atoms at rest. Vzz is the tensor's principal value of largest size. A coupling is the size of eQVzz/h, for the isotope's tabulated quadrupole moment Q (Stone, IAEA, INDC(NDS)-0833, 2021).", "The remaining notes are on the crystal's structure and ground state.", "The gap in r²SCAN+rVV10 is typically 20 to 30% too narrow, by our tests."], "caution": "Some of these results are doubtful; see the notes after them.", "structure": {"cell": {"a": 12.426, "b": 9.303, "c": 6.543}, "sites": [["Cs", "8g", 0.1586, 0.1685, 0.25], ["Ti", "4c", 0, 0.5739, 0.25], ["Se", "4c", 0, 0.8284, 0.25], ["S", "8e", 0.3708, 0, 0]], "relaxed_in": "r²SCAN+rVV10", "starting_structure": "a guess, made by putting other elements into another crystal's structure, and relaxing or resizing it with learned potentials"}, "values": {"sites": {"Cs": {"Vzz_1e21_V_per_m2": -5.8, "asymmetry": 0.96, "isotope": "133Cs", "quadrupole_coupling_size_MHz": 0.481, "highest_NQR_line_MHz": 0.093}, "Ti": {"Vzz_1e21_V_per_m2": 2.46, "asymmetry": 0.52, "Vzz_axis": "along b (towards a neighbouring Se)", "isotope": "49Ti", "quadrupole_coupling_size_MHz": 14.7, "highest_NQR_line_MHz": 3.06}, "Se": {"Vzz_1e21_V_per_m2": -0.73, "asymmetry": 0.19}, "S": {"Vzz_1e21_V_per_m2": -1.85, "asymmetry": 0.91, "isotope": "33S", "quadrupole_coupling_size_MHz": 3.1, "highest_NQR_line_MHz": 1.75}}}, "ground_state": {"method": "r²SCAN+rVV10", "program": "dft", "energy_above_hull_meV_per_atom": 0, "magnetic_order": "none"}, "notes_on_the_results": {"notes": ["Where the asymmetry is near 1, Vzz's sign and axis say little."]}, "run_times": {"this_property": ["r²SCAN+rVV10 single point with electric field gradients (12 atoms, 96 k-points): 35 s on 4 vCPUs (Intel Xeon)."]}}